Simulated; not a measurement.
{"formula": "Zr5Co4", "space_group": "C2/m", "property": "plasma frequency and Fermi velocity", "method": {"name": "r²SCAN", "program": "The DFT code and BoltzTraP2 26.3.1", "known_error": "In our tests on 28 metals, its plasma frequencies missed the measured ones by 13% in the median and were mostly too high, most of all in the magnets Fe and FeSn, at 1.7 and 2.6 times the measured."}, "notes": ["BoltzTraP2 interpolated the bands from 10744 irreducible k-points. The sums over the Fermi surface are at 300 K, without spin–orbit coupling. The plasma frequency is Drude's, unscreened. All electrons are taken to have one mean free path λ, which isn't calculated. Correlations that make electrons heavier are left out.", "These are the figures of the magnetic order that is given, and can change much with that order.", "The remaining notes are on the crystal's structure and ground state.", "r²SCAN puts the magnetic metals Cr, Fe and Co too low in energy beside many of their compounds, so one that has been made can seem unstable, most of all where that element is among its competing phases."], "caution": "The crystal's structure or ground state is in some doubt; see the notes after the results.", "structure": {"cell": {"a": 9.472, "b": 4.028, "c": 8.605, "beta": 110.63}, "sites": [["Zr", "2a", 0, 0, 0], ["Zr", "4i", 0.1133, 0, 0.3993], ["Zr", "4i", 0.241, 0, 0.8206], ["Co", "4i", 0.3835, 0, 0.3834], ["Co", "4i", 0.4516, 0, 0.1463]], "relaxed_in": "r²SCAN", "starting_structure": "a calculated one from the Alexandria database"}, "values": {"plasma_frequency_eV": 2.61, "rms_fermi_velocity_1e5_m_per_s": 2.1, "resistivity_times_mean_free_path_1e-16_ohm_m2": 16.7, "lowest_plasma_frequency_eV": 2.22, "highest_plasma_frequency_eV": 3.12, "resistivity_times_mean_free_path_along_best_axis_1e-16_ohm_m2": 12.1, "resistivity_times_mean_free_path_along_worst_axis_1e-16_ohm_m2": 22.0}, "ground_state": {"method": "r²SCAN", "program": "dft", "energy_above_hull_meV_per_atom": 153, "magnetic_order": "antiferromagnetic", "kind_of_order_is_decided_in_this_method": false}, "notes_on_the_results": {"notes": ["The plasma frequency is 3.12 eV along b, 2.41 at 8° from [10−1] and 2.22 at 2° from [101], with a root mean square of 2.61. On their own k-mesh, these sums have 1.01 states per eV and atom at the Fermi level.", "The resistivity times λ is 12.1 × 10⁻¹⁶ Ω m² along b, 19.4 at 7° from [10−1] and 22.0 at 2° from [101], with a harmonic mean of 16.7.", "The remaining notes are on the crystal's structure and ground state.", "Started from a learned potential's guess instead, DFT relaxes the crystal into another form, with space group C2/m and 17.06 Å³ per atom, which is 5 meV per atom lower, and which the energy above the hull doesn't count.", "The magnetic order is undecided, since the lowest states are too close to rank with confidence. DFT often gives a metal weak moments that the real one lacks, so this one's may not be real."]}, "run_times": {"this_property": ["r²SCAN single point with band energies, 57 runs (18 atoms, 288 k-points, spin-polarised): from 90 s (bands at 336 k-points) to 4.7 min (bands at 334 k-points) on 16 vCPUs (Intel Xeon), summing to 2.5 h.", "BoltzTraP2, band interpolation and Boltzmann transport, 4 runs (18 atoms, 28 bands): from 5 s (74 irreducible k-points) to 18 s (1,335 irreducible k-points) on 4 vCPUs (Intel Xeon), summing to 35 s.", "BoltzTraP2, band interpolation and Boltzmann transport, 2 runs (18 atoms, 28 bands): 54 s (3,838 irreducible k-points) and 5.0 min (10,744 irreducible k-points) on 32 vCPUs.", "Together these used 43 vCPU-hours."]}}